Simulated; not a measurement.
{"formula": "Rb2CO3", "space_group": "P2_1/c", "property": "relaxed structure and ground state", "method": {"name": "r²SCAN+rVV10", "program": "dft", "in_general": "The crystal is relaxed with density functional theory in a plane-wave PAW code, using r²SCAN+rVV10, with spin. That is r²SCAN, a meta-GGA functional, with the nonlocal rVV10 term for dispersion forces. DFT starts from a learned potential's guess (PET-MAD or PET-OMat) where that lies near the starting structure, and from the starting structure too where the guess goes far. A few collinear magnetic orders are tried wherever a moment survives, and the relaxation keeps the starting symmetry unless such an order lowers it. All this is at 0 K, for perfectly ordered crystals, without zero-point energy, spin–orbit coupling or a Hubbard U."}, "values": {"volume_Å3_per_atom": 17.21, "density_g_per_cm3": 3.71, "formation_energy_eV_per_atom": -1.932, "cohesive_energy_eV_per_atom": 4.92, "band_gap_eV": 4.29, "least_direct_gap_eV": 4.3, "magnetic_order": "none"}, "structure": {"cell": {"a": 5.832, "b": 10.072, "c": 7.132, "beta": 99.56}, "sites": [["Rb", "4e", 0.2337, 0.2316, 0.4697], ["Rb", "4e", 0.2598, 0.5819, 0.2961], ["C", "4e", 0.2547, 0.5822, 0.7459], ["O", "4e", 0.0989, 0.6322, 0.8343], ["O", "4e", 0.2351, 0.0386, 0.1837], ["O", "4e", 0.4309, 0.6526, 0.7165]], "relaxed_in": "r²SCAN+rVV10", "starting_structure": "a measured one from the Crystallography Open Database", "before_relaxation": {"space_group": "P2_1/c", "cell": {"a": 5.875, "b": 10.129, "c": 7.307, "beta": 97.29}, "sites": [["Rb", "4e", 0.2386, 0.2344, 0.4765], ["Rb", "4e", 0.2568, 0.5824, 0.2965], ["C", "4e", 0.2623, 0.5824, 0.7557], ["O", "4e", 0.1015, 0.6343, 0.8344], ["O", "4e", 0.2449, 0.0373, 0.1994], ["O", "4e", 0.4406, 0.6501, 0.7333]]}}, "measured": ["Measured at an unlisted temperature: a = 5.875 Å, b = 10.129 Å, c = 7.307 Å and β = 97.29° (Chemistry - A European Journal 11, 1119, 2005; COD 1536449). The relaxed volume is 4.2% smaller. In the measured cell, the relaxed fractional coordinates put every atom within 0.14 Å of its measured place."], "notes_on_the_results": {"notes": ["Relaxed Rb₂CO₃: space group P2_1/c, 24 atoms in the primitive cell, 17.21 Å³ per atom, 3.71 g/cm³", "Neighbours: Rb1 has 6 O at 2.76 to 2.99 Å [RbO₆ octahedron, angles 82 to 107°]. Rb2 has 9 O at 2.94 to 3.31 Å. C has 3 O at 1.29 Å. O1 has 1 C at 1.29 Å and 5 Rb at 2.76 to 3.31 Å. O2 has 1 C at 1.29 Å and 5 Rb at 2.77 to 3.04 Å. O3 has 1 C at 1.29 Å and 5 Rb at 2.80 to 3.08 Å. The shortest Rb–C distance is 3.21 Å and Rb–Rb 3.51 Å.", "DFT ends in this structure both from the starting structure and from a learned potential's guess.", "Formation energy: −1.932 eV per atom, from bcc Rb (space group Im-3m), graphite (space group P6_3/mmc) and O₂ molecules.", "Cohesive energy: 4.92 eV per atom, from free atoms. The elements' own are Rb 0.83, C 7.71, O 2.85.", "Magnetism: no moments survive from a start with parallel spins.", "Band gap (r²SCAN+rVV10): 4.29 eV, indirect, from the zone-boundary point k = (0, 0, 0.5) to Γ. The least direct gap is 4.30 eV, at Γ. Here k is in the reciprocal axes of the conventional cell."]}, "run_times": {"this_calculation": ["r²SCAN+rVV10 single point, 3 runs (24 atoms): from 6 s to 29 s (both of those: 24 k-points, spin-polarised) on 16 vCPUs, summing to 49 s.", "r²SCAN+rVV10 relaxation, 3 runs (24 atoms): from 5 s (24 k-points, 2 steps) to 7 s (24 k-points, 8 steps) on 16 vCPUs (AMD EPYC), summing to 18 s.", "r²SCAN+rVV10 single point with band energies, 2 runs (24 atoms, 24 k-points): 7 s (bands at 21 k-points) and 23 s (bands at 81 k-points) on 16 vCPUs (Intel Xeon).", "Together these used 26 vCPU-minutes."]}}